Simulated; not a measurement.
{"formula": "Pd2ZrIn", "space_group": "Fm-3m", "property": "relaxed structure and ground state", "method": {"name": "SCAN", "program": "VASP 6.6.1", "in_general": "The crystal is relaxed with density functional theory in VASP, a plane-wave PAW code, using SCAN, a meta-GGA functional, with spin. DFT starts from a learned potential's guess (PET-MAD or PET-OMat) where that lies near the starting structure, and from the starting structure too where the guess goes far. A few collinear magnetic orders are tried wherever a moment survives, and the relaxation keeps the starting symmetry unless such an order lowers it. All this is at 0 K, for perfectly ordered crystals, without zero-point energy, spin–orbit coupling, a Hubbard U or long-range dispersion forces. VASP gives the energies, forces and stresses, and our own optimiser moves the atoms and the cell, with the stress corrected for the finite cutoff."}, "values": {"volume_Å3_per_atom": 17.63, "density_g_per_cm3": 9.86, "formation_energy_eV_per_atom": -0.792, "band_gap_eV": 0.0, "magnetic_order": "none"}, "structure": {"cell": {"a": 6.558}, "sites": [["Pd", "8c", 0.25, 0.25, 0.25], ["Zr", "4a", 0, 0, 0], ["In", "4b", 0.5, 0.5, 0.5]], "relaxed_in": "SCAN", "starting_structure": "a calculated one from the Materials Cloud three-dimensional crystals database, as copied in the data set Massive Atomic Diversity", "before_relaxation": {"space_group": "Fm-3m", "cell": {"a": 6.531}, "sites": [["Pd", "8c", 0.25, 0.25, 0.25], ["Zr", "4a", 0, 0, 0], ["In", "4b", 0.5, 0.5, 0.5]]}}, "notes_on_the_results": {"notes": ["Relaxed Pd₂ZrIn: space group Fm-3m, 4 atoms in the primitive cell, 17.63 Å³ per atom, 9.86 g/cm³", "Neighbours: Pd has 4 Zr at 2.84 Å, 4 In at 2.84 Å and 6 Pd at 3.28 Å. Zr has 8 Pd at 2.84 Å and 6 In at 3.28 Å. In has 8 Pd at 2.84 Å and 6 Zr at 3.28 Å.", "Formation energy: −0.792 eV per atom, from fcc Pd (space group Fm-3m, ferromagnetic in SCAN, unlike the real metal), ω-Zr (space group P6/mmm; SCAN puts this form 15 meV per atom lower than hcp Zr) and tetragonal In (space group I4/mmm).", "Magnetism: no moments. No lower state came from starting with parallel spins.", "Band gap (SCAN): none, so it is a metal. The density of states at the Fermi level, averaged over about 0.1 eV, is 0.63 per eV per atom."]}, "run_times": {"this_calculation": ["VASP, SCAN single point, 3 runs (4 atoms, light settings): from 58 s (7×7×7 k-mesh) to 10 min (7×7×7 k-mesh, spin-polarised) on 4 vCPUs (AMD EPYC), summing to 17 min.", "The learned potential PET-OMat, finite-difference Hessian to precondition DFT's relaxation, 2 runs (4 atoms): 7 to 10 s each on 4 vCPUs (Intel Xeon).", "VASP, SCAN relaxation (4 atoms, 7×7×7 k-mesh, 3 steps): 2.9 min on 4 vCPUs (AMD EPYC).", "VASP, SCAN relaxation (4 atoms, 12×12×12 k-mesh, 3 steps): 2.9 min on 16 vCPUs (Intel Xeon).", "VASP, SCAN single point with band energies (4 atoms, 9×9×9 k-mesh, bands at 72 k-points): 3.5 min on 4 vCPUs (AMD EPYC).", "Together these used 2.4 vCPU-hours."]}}